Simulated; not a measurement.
{"formula": "RbInP2Se7", "space_group": "C2", "property": "band gap", "method": {"name": "HSE06, without phonons or spin–orbit coupling, but for the values that name the coupling", "program": "dft", "known_error": "In our tests on 150 semiconductors to which it gave 1 to 4 eV, HSE06 missed the measured gap by 0.3 eV on average, and was up to about 1 eV too narrow in ionic ones."}, "notes": ["HSE06's band edges were sought on its k-mesh, at points where the ground state's bands lie at or near their edges, and where its own levels pointed to a narrower gap. So a place that symmetry doesn't fix is usually taken from those bands, and is only rough.", "Coordinates of k are in the reciprocal axes of the conventional cell."], "structure": {"cell": {"a": 9.275, "b": 10.407, "c": 6.829, "beta": 101.33}, "sites": [["Rb", "2a", 0, 0, 0], ["In", "2b", 0, 0.5018, 0.5], ["P", "4c", 0.204, 0.1616, 0.5865], ["Se", "2b", 0, 0.031, 0.5], ["Se", "4c", 0.1563, 0.5347, 0.2023], ["Se", "4c", 0.1558, 0.3284, 0.7578], ["Se", "4c", 0.1998, 0.6925, 0.676]], "relaxed_in": "r²SCAN+rVV10", "starting_structure": "a calculated one from the Alexandria database"}, "values": {"band_gap_eV": 2.14, "gap_type": "indirect, but nearly direct", "valence_top_at": "Γ", "conduction_bottom_at": "near k = (0.22, 0, −0.28)", "least_direct_gap_eV": 2.16, "least_direct_gap_at": "near k = (0.22, 0, −0.28)", "band_gap_with_spin_orbit_eV": 2.12}, "ground_state": {"method": "r²SCAN+rVV10", "program": "dft", "energy_above_hull_meV_per_atom": 30, "band_gap_eV": 1.58, "magnetic_order": "none"}, "notes_on_the_results": {"notes": ["At their nearest, the two edges' k-points lie 0.27 Å⁻¹ apart.", "The gap with spin–orbit coupling is HSE06's, less the 0.02 eV that the coupling takes from the gap in r²SCAN on this structure."]}, "run_times": {"this_property": ["HSE06 single point with band energies (11 atoms, 36 k-points, bands at 7 k-points): 35 s on 16 vCPUs (Intel Xeon).", "r²SCAN single point, 2 runs (11 atoms): 11 s (36 k-points) and 33 s (128 k-points) on 4 vCPUs (Intel Xeon).", "r²SCAN single point with band energies (11 atoms, 36 k-points, bands at 87 k-points): 42 s on 16 vCPUs (Intel Xeon).", "r²SCAN single point with band energies, 2 runs (11 atoms, 36 k-points): 19 s (bands at 18 k-points) and 24 s (bands at 10 k-points) on 4 vCPUs.", "r²SCAN+SOC single point with band energies (11 atoms, 36 k-points, with a search for the band edges over many further k-points): 80 s on 16 vCPUs (Intel Xeon).", "Together these used 48 vCPU-minutes.", "Of these, the runs added for a study of the band edges with spin–orbit coupling (methods run: r²SCAN, r²SCAN+SOC) used 38 vCPU-minutes.", "A calculation may also rest on runs that weren't added for it."]}}